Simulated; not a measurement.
{"formula": "Tl2CoGeO6", "space_group": "R3", "property": "magnetic ground state among collinear orders", "method": {"name": "r²SCAN+U (U = 2.3 eV on Co)", "program": "dft", "known_error": "On oxides and halides with a U in our tests, it told rightly whether a magnet has a net moment or is an antiferromagnet in 158 of 184, missed measured ordered moments by 0.3 μB on average, and gave an order to 10 of 11 that really have none. Its competing phases and elements may have used any of our builds. Put on one zero, their energies agreed within 0.13 meV per atom in nine of ten, but about one magnetic run in fifty ended in another state."}, "notes": ["The moments are spins alone, and a site's is that within a sphere whose radius is about 0.4 of its atom's shortest bond.", "A label such as O2 counts that element's sites, in the structure's order.", "The values with spin–orbit coupling rest on a further run, with no atom moved and the spins started along c. All the others leave it out.", "In our tests on oxides, the gap in r²SCAN with a U missed measured ones by 0.5 eV on average, and was about as often too wide as too narrow."], "caution": "Some of these results are doubtful; see the notes after them.", "structure": {"cell": {"a": 5.396, "c": 13.636}, "sites": [["Tl", "3a", 0, 0, 0], ["Tl", "3a", 0, 0, 0.4994], ["Co", "3a", 0, 0, 0.2334], ["Ge", "3a", 0, 0, 0.7291], ["O", "9b", 0.0113, 0.4011, 0.4689], ["O", "9b", 0.0755, 0.7107, 0.308]], "relaxed_in": "r²SCAN+U (U = 2.3 eV on Co)", "starting_structure": "a calculated one from the Alexandria database"}, "values": {"magnetic_order": "antiferromagnetic", "kind_of_order_is_decided_in_this_method": true, "net_moment_μB_per_formula_unit": 0.0, "site_moments_μB": {"Co": [2.61, -2.61], "O2": [0.03, -0.03]}, "with_spin_orbit": {"sizes_of_spin_moments_μB": {"Co": 2.61}}, "without_it_on_the_same_k_points": {"sizes_of_spin_moments_μB": {"Co": 2.61}}, "list_of_orders": [{"order": "the ground state's order (spins opposed in 2/3 of the Co–Co pairs at 5.40 Å and 2/3 at 5.51 Å)", "energy_meV_per_magnetic_atom": -4.7}, {"order": "spins opposed in none of the Co–Co pairs at 5.40 Å and all at 5.51 Å", "energy_meV_per_magnetic_atom": -3.5}, {"order": "spins opposed in 2/3 of the Co–Co pairs at 5.40 Å and 1/3 at 5.51 Å", "energy_meV_per_magnetic_atom": -3.3}, {"order": "parallel spins", "energy_meV_per_magnetic_atom": 0}]}, "ground_state": {"method": "r²SCAN+U", "program": "dft", "energy_above_hull_meV_per_atom": 47}, "notes_on_the_results": {"notes": ["By their coarse meshes of k-points, the list's energies can be several meV off.", "Spins are opposed in 2/3 of the Co–Co pairs at 5.40 Å and in 2/3 at 5.51 Å. The spins form alternating (012) layers, 3.9 Å apart.", "This is the lowest state found from five collinear starts. The list's distances and energies, per Co, are from rougher runs with fewer k-points, on the structure relaxed from parallel spins. With the full k-points, and relaxed only where that promised a gain, this state lies 4.7 meV per Co below parallel spins. Relaxing this order promised next to no gain, so its structure is the one to which the parallel start relaxed. The list leaves out the state without moments, which lies at +2145.", "The electrons with a U may settle in several states, and this is the lowest that a search found in this cell."]}}